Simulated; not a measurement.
{"formula": "Y5Al", "space_group": "Cmmm", "property": "Bader charges", "method": {"name": "r²SCAN, with Bader's analysis of the density", "program": "our DFT code", "known_error": "In our tests on over 100 crystals, our DFT code's and VASP's mean charges of an element differed by 0.01 e in the median, and by about 0.3 e at most, in perchlorates, where our DFT code's match a calculation with all the electrons."}, "notes": ["Sites are numbered by element in the order of the structure's list, and are given only where an element's atoms differ by 0.05 e or more.", "A Bader charge is not an oxidation state: in a salt it's usually smaller, and in an alloy it also counts how the atoms share the space.", "Our own script averages the atoms' charges, and gives any maximum of the density on a bond between two like atoms of a non-metal or metalloid to those atoms.", "Electrons between the atoms, as in an electride, count as an atom's unless the density has a maximum there."], "caution": "The crystal's structure or ground state is in some doubt; see the notes after the results.", "values": {"mean_charges_e": {"Y": 0.54, "Al": -2.26}, "charges_of_unlike_sites_e": {"Y1": 0.3, "Y2": 0.58, "Y3": 0.61}, "mean_basin_volumes_Å3": {"Y": 26.3, "Al": 41.8}, "electrons_outside_the_atoms_per_formula_unit": 0.42}, "structure": {"cell": {"a": 4.843, "b": 15.09, "c": 4.847}, "sites": [["Y", "2a", 0, 0, 0], ["Y", "4i", 0, 0.3356, 0], ["Y", "4j", 0, 0.1552, 0.5], ["Al", "2c", 0.5, 0, 0.5]], "relaxed_in": "r²SCAN", "starting_structure": "a calculated one from the Alexandria database"}, "ground_state": {"method": "r²SCAN", "program": "our DFT code", "energy_above_hull_meV_per_atom": 92, "magnetic_order": "antiferromagnetic"}, "notes_on_the_results": {"notes": ["The density has maxima away from the nuclei, whose 0.42 electrons per formula unit belong to no atom.", "The basins leave out 2% of the cell, where the density is under 0.001 electrons per bohr³ or belongs to no atom.", "The remaining notes are on the crystal's structure and ground state.", "Another structure of this formula, one from Alexandria in space group P4/mmm, lies 43 meV per atom below the crystal.", "DFT often gives a metal weak moments that the real one lacks, so this one's may not be real."]}, "run_times": {"this_property": ["Our DFT code, r²SCAN single point with Bader charges (12 atoms, 240 k-points, spin-polarised): 48 s on 16 vCPUs (Intel Xeon)."]}}